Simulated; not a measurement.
{"formula": "K2ThI6", "space_group": "P-31m", "property": "Bader charges", "method": {"name": "r²SCAN+rVV10, with Bader's analysis of the density", "program": "our DFT code", "known_error": "In our tests on over 100 crystals, our DFT code's and VASP's mean charges of an element differed by 0.01 e in the median, and by about 0.3 e at most, in perchlorates, where our DFT code's match a calculation with all the electrons."}, "notes": ["A Bader charge is not an oxidation state: in a salt it's usually smaller, and in an alloy it also counts how the atoms share the space.", "Our own script averages the atoms' charges, and gives any maximum of the density on a bond between two like atoms of a non-metal or metalloid to those atoms.", "The values leave out spin–orbit coupling.", "The remaining notes are on the crystal's structure and ground state.", "The gap of a halide in r²SCAN+rVV10 is typically 25 to 35% too narrow, by our tests.", "With spin–orbit coupling a gap in r²SCAN+rVV10 is usually too narrow, so it needn't be nearer the real one than the gap without."], "values": {"mean_charges_e": {"K": 0.83, "Th": 2.26, "I": -0.65}, "mean_basin_volumes_Å3": {"K": 22.7, "Th": 23.0, "I": 57.1}}, "structure": {"cell": {"a": 8.413, "c": 7.035}, "sites": [["K", "2c", "1/3", "2/3", 0], ["Th", "1a", 0, 0, 0], ["I", "6k", 0.2974, 0, 0.2562]], "relaxed_in": "r²SCAN+rVV10", "starting_structure": "a calculated one, made by putting other elements into a structure from the Materials Project or the Crystallography Open Database and relaxing it with the learned potential PET-OMat"}, "ground_state": {"method": "r²SCAN+rVV10", "program": "our DFT code", "energy_above_hull_meV_per_atom": 38, "magnetic_order": "none"}, "notes_on_the_results": {"notes": ["The basins leave out 5% of the cell, where the density is under 0.001 electrons per bohr³.", "The remaining notes are on the crystal's structure and ground state.", "The crystal lies 38 meV per atom above another structure of this formula, one from Alexandria in space group P2_1/c."]}, "run_times": {"this_property": ["Our DFT code, r²SCAN+rVV10 single point with Bader charges (9 atoms, 96 k-points): 27 s on 4 vCPUs (Intel Xeon)."]}}